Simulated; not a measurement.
{"formula": "Sr11LaFe6Mo6O36", "space_group": "P1", "property": "effective masses", "method": {"name": "r²SCAN+U without spin–orbit coupling or phonons, as the bare bands' conductivity masses, averaged over each edge's carriers at 300 K", "program": "The DFT code and BoltzTraP2 26.3.1", "known_error": "We have no test on magnets, whose masses depend strongly on the functional and the U."}, "notes": ["A carrier's mass is the harmonic mean over directions.", "The distance to the next band is the least at one k-point, among the states within 0.1 eV of the edge.", "A density-of-states mass is that of one band with both spins which would hold as many carriers.", "The moments are held in their order, which a real crystal may have lost at 300 K. Another order, even of nearly the same energy, can halve or double a heavy mass.", "Values are capped at 50 mₑ. A heavier mass is only rough, and the interpolation's noise can make it far too light.", "These masses can depend strongly on the U, and with the same U two codes differed by a quarter in one of our tests. Real carriers in such a crystal may hop as small polarons, which are left out.", "Coordinates of k are in the reciprocal axes of the conventional cell.", "The remaining notes are on the crystal's structure and ground state.", "The gap in r²SCAN+U may be too narrow, but a U on Mo or W can also open a gap in a crystal that is really a metal.", "r²SCAN+U can choose the wrong magnetic order, or give one to a crystal that really has none."], "caution": "Some of these results are doubtful; see the notes after them.", "values": {"electron_mass_mₑ": 2.0, "electron_masses_by_direction_mₑ": {"along a": 0.65, "at 14° from the normal to the ac plane": "over 50", "at 4° from the normal to the ab plane": "over 50"}, "electron_density_of_states_mass_mₑ": 3.0, "effective_density_of_conduction_states_at_300_K_per_cm3": 1.3e+20, "conduction_bottom_at": "zone-boundary point k = (0, 0.5, 0.5)", "distance_to_the_next_conduction_band_of_its_spin_eV": 0.21, "distance_to_the_conduction_bottom_of_the_other_spin_eV": 0.54, "hole_mass_mₑ": 2.3, "hole_masses_by_direction_mₑ": {"along a": 0.76, "at 9° from the normal to the ac plane": "over 50", "normal to the ab plane": "over 50"}, "hole_density_of_states_mass_mₑ": 3.3, "effective_density_of_valence_states_at_300_K_per_cm3": 1.5e+20, "valence_top_at": "zone-boundary point k = (0.5, 0.5, 0.5)", "distance_to_the_next_valence_band_of_its_spin_eV": 0.19, "distance_to_the_valence_top_of_the_other_spin_eV": 0.06}, "structure": {"cell": {"a": 5.589, "b": 9.674, "c": 14.798, "alpha": 77.81, "beta": 79.17, "gamma": 73.78}, "sites": [["Sr", "1a", 0, 0, 0], ["Sr", "1a", -0.003, 0.2489, 0.7525], ["Sr", "1a", 0.3246, 0.7528, 0.5827], ["Sr", "1a", 0.3258, 1.0004, 0.3317], ["Sr", "1a", 0.3333, 0.4935, 0.8318], ["Sr", "1a", 0.3328, 0.2408, 0.0805], ["Sr", "1a", 0.6505, 0.7626, 0.9169], ["Sr", "1a", 0.6607, 0.4957, 0.1697], ["Sr", "1a", 0.6541, 0.2553, 0.413], ["Sr", "1a", 0.9947, 0.7538, 0.2502], ["Sr", "1a", 0.9985, 0.5021, 0.4972], ["La", "1a", 0.6576, 0.0032, 0.6748], ["Fe", "1a", 0.1585, 0.8819, 0.7927], ["Fe", "1a", 0.1616, 0.3778, 0.2929], ["Fe", "1a", 0.4901, 0.3736, 0.6277], ["Fe", "1a", 0.4952, 0.874, 0.121], ["Fe", "1a", 0.497, 0.1257, 0.8743], ["Fe", "1a", 0.8312, 0.8755, 0.4579], ["Mo", "1a", 0.1574, 0.6255, 0.0429], ["Mo", "1a", 0.1561, 0.1271, 0.5393], ["Mo", "1a", 0.497, 0.6273, 0.3752], ["Mo", "1a", 0.8259, 0.1237, 0.2106], ["Mo", "1a", 0.8273, 0.6282, 0.7067], ["Mo", "1a", 0.8278, 0.3741, 0.9571], ["O", "1a", 0.0068, 0.2254, 0.2589], ["O", "1a", 0.0191, 0.7189, 0.758], ["O", "1a", 0.1504, 0.9862, 0.1702], ["O", "1a", 0.1503, 0.4944, 0.6575], ["O", "1a", 0.1783, 0.2657, 0.4216], ["O", "1a", 0.1771, 0.7577, 0.9262], ["O", "1a", 0.1231, 0.9867, 0.6605], ["O", "1a", 0.1388, 0.4894, 0.1566], ["O", "1a", 0.1835, 0.7649, 0.4234], ["O", "1a", 0.1773, 0.2687, 0.9186], ["O", "1a", 0.2979, 0.5283, 0.3232], ["O", "1a", 0.3056, 0.0235, 0.8206], ["O", "1a", 0.3636, 0.7186, 0.0944], ["O", "1a", 0.3776, 0.2174, 0.5926], ["O", "1a", 0.4543, 0.9944, 0.4988], ["O", "1a", 0.4714, 0.4852, 0.9949], ["O", "1a", 0.5176, 0.7586, 0.2606], ["O", "1a", 0.4727, 0.9875, -0.0018], ["O", "1a", 0.4859, 0.4907, 0.4896], ["O", "1a", 0.5265, 0.261, 0.7508], ["O", "1a", 0.5018, 0.2611, 0.2516], ["O", "1a", 0.511, 0.767, 0.7514], ["O", "1a", 0.6433, 0.0234, 0.1623], ["O", "1a", 0.6444, 0.5328, 0.654], ["O", "1a", 0.6919, 0.7259, 0.4288], ["O", "1a", 0.6975, 0.2246, 0.9265], ["O", "1a", 0.8107, 0.9841, 0.8263], ["O", "1a", 0.8107, 0.4893, 0.3273], ["O", "1a", 0.8355, 0.7778, 0.5916], ["O", "1a", 0.7999, 0.9898, 0.3313], ["O", "1a", 0.8047, 0.4877, 0.8238], ["O", "1a", 0.8524, 0.2576, 0.0896], ["O", "1a", 0.8518, 0.7636, 0.0908], ["O", "1a", 0.8647, 0.2637, 0.5869], ["O", "1a", 0.944, 0.0354, 0.4924], ["O", "1a", 0.9525, 0.5295, -0.0092]], "relaxed_in": "r²SCAN+U (U = 2.5 eV on Fe and 2.7 eV on Mo)", "starting_structure": "a calculated one from the Materials Project"}, "ground_state": {"method": "r²SCAN+U", "program": "dft", "energy_above_hull_meV_per_atom": 5, "magnetic_order": "ferrimagnetic"}, "notes_on_the_results": {"notes": ["Electrons, whose edge lies at the zone-boundary point k = (0, 0.5, 0.5): 0.65 mₑ along a, 410 at 14° from the normal to the ac plane and 5900 at 4° from the normal to the ab plane, with a harmonic mean of 1.96. Their density-of-states mass, that of one band with both spins which would hold as many carriers as all their valleys do, is 3.04 mₑ. At the edge's own wavevector, the next band of its spin lies 0.33 eV higher. Among the states within 0.1 eV of the edge, that vertical distance falls to about 0.21 eV. The other spin's edge lies about 0.54 eV higher.", "Holes, whose edge lies at the zone-boundary point k = (0.5, 0.5, 0.5): 0.76 mₑ along a, 460 at 9° from the normal to the ac plane and over 20000 normal to the ab plane, with a harmonic mean of 2.29. Their density-of-states mass, that of one band with both spins which would hold as many carriers as all their valleys do, is 3.34 mₑ. At the edge's own wavevector, the next band of its spin lies 0.30 eV lower. Among the states within 0.1 eV of the edge, that vertical distance falls to about 0.19 eV. The other spin's edge lies about 0.06 eV lower.", "HSE06 puts the conduction bottom at zone-boundary point k = (0, 0, 0.5), so the electrons' masses may differ from these.", "HSE06 puts the valence top at zone-boundary point k = (0.5, 0.5, 0), so the holes' masses may differ from these.", "The real crystal may be a metal, without these band edges."]}, "run_times": {"this_property": ["r²SCAN+U single point with band energies, 10 runs (60 atoms, 64 k-points, spin-polarised): from 3.8 min (bands at 2 k-points) to 20 min (bands at 160 k-points) on 16 vCPUs, summing to 1.7 h.", "BoltzTraP2, band interpolation and Boltzmann transport (60 atoms, 11 bands, 575 irreducible k-points): 5 s on 4 vCPUs (AMD EPYC).", "Together these used 28 vCPU-hours."]}}